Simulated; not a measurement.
{"formula": "FeRuIr2", "space_group": "P4/mmm", "property": "altermagnetism and spin splitting", "method": {"name": "r²SCAN", "program": "dft", "known_error": "Its classing of a given order agreed with a second analysis for all 137 antiferromagnets in our tests, so it is as sure as the calculated order and structure."}, "notes": ["In the calculated order, spins are opposed in all of the Fe–Fe pairs at 2.71 Å and in none at 3.83 Å. The real crystal's pattern can be another.", "The values leave out spin–orbit coupling.", "The remaining notes are on the crystal's structure and ground state.", "r²SCAN puts the magnetic metals Cr, Fe and Co too low in energy beside many of their compounds, so one that has been made can seem unstable, most of all where that element is among its competing phases.", "r²SCAN can give a metal moments that are too large, or that the real one lacks, and can choose the wrong order."], "values": {"is_altermagnet": false, "largest_spin_moment_within_a_sphere_μB": 3.07}, "structure": {"cell": {"a": 2.71, "c": 7.373}, "sites": [["Fe", "1a", 0, 0, 0], ["Ru", "1b", 0, 0, 0.5], ["Ir", "2h", 0.5, 0.5, 0.2443]], "relaxed_in": "r²SCAN", "starting_structure": "a calculated one from the Alexandria database"}, "ground_state": {"method": "r²SCAN", "program": "dft", "energy_above_hull_meV_per_atom": 47, "magnetic_order": "antiferromagnetic"}, "notes_on_the_results": {"notes": ["It isn't an altermagnet, since a translation takes one spin's atoms to the other's, which makes the two spins' bands the same at every k-point. None of the orders that were searched is one."]}}